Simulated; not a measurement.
{"material": "amorphous SiO₂/largely crystalline HfO₂ with an oxide layer of 50% Ce and 50% Gd, at 10.9×10¹⁴ cations/cm²", "family": "thinner and thicker dipole layers between amorphous silica and largely crystalline hafnia", "design": {"dopant": "Ce", "codopant": "Gd", "share": 50, "cations": 12}, "added_cations_1e14_per_cm2": {"Ce": 5.44, "Gd": 5.44}, "method": "Learned potentials made this structure. NEP89 quenched the two films, and PET-MAD relaxed them, and then, with every mass set to 25 u, melted the middle of the stack at 5000 K, held it at 3200 K for 4.5 ps, cooled it to 1400 K in 9 ps and then to 100 K, and relaxed it. r²SCAN in VASP at 420 eV (PAW, Γ point, dipole correction) then relaxed it for up to 12 steps, towards 0.12 eV/Å. Atoms tagged 0 stayed where the potentials put them, and those tagged 2 moved as one body. A threshold shift is the vacuum step of a blank, which is the same stack with a layer of HfO₂, less this stack's. The learned potential is poor for open 4f shells, so it melted Y in place of Gd, and only the DFT relaxation tells the two apart. There Gd is trivalent, with its 4f electrons held in the core, so their levels are left out of the gap. Our DFT code has no PAW file of Eu, Gd or Yb with 4f in the core, so VASP calculated these cells. The undoped ones are our DFT code's. The blank's layer has as many cations as this one. What HSE06 adds to the blank is taken from a blank with eight. No cell was tested for whether bonds still join the silica to the hafnia.", "check_against_measurements": {"summary": "At these doses this method failed its check, on La, Al and Y. With 4 cations their shifts from the blank were 0.165 V off (root mean square), where predicting no shift gives 0.166, and with 12 they were 0.37 V off, against 0.29. From the stack with no layer, which wasn't the check's zero, they were 0.05 and 0.20 V off. At both doses the three came out in the measured order, and differences between them were 0.04 and 0.31 V off, against 0.26 and 0.47 for predicting none. The measured values were interpolated or scaled from other doses. The other elements, and the gap, thickness and energy, are unchecked.", "properties": {}}, "limits": "There is no silicon channel, gate metal or fixed charge, and the layer was put at the interface by hand. The potentials have no explicit long-range electrostatics. PET-MAD's energies favour large dipoles more than r²SCAN's do, so it probably exaggerates differences between layers. The slab's free faces can set its gap. The melt's height is fixed by an assumed volume for each oxide, which the added thickness mostly repeats.", "zero_of_the_shifts": "The blank only adds HfO₂ to HfO₂, which should shift nothing, yet its vacuum step lies 0.41 ± 0.05 V from that of the stack with no layer, for an unknown cause. So the zero of these shifts is unsure by about that much, and those from the blank were mostly more negative than the measured ones.", "cells": 125, "threshold_shift_V": {"mean": -0.702, "standard_error": 0.07}, "added_thickness_angstrom": {"mean": 4.206, "standard_error": 0.023}, "slab_gap_r2SCAN_plus_HSE06_opening_eV": {"mean": 2.696, "standard_error": 0.051}, "energy_per_cation_from_crystalline_oxide_eV": {"mean": 0.173, "standard_error": 0.023}, "single_cells_shifts_V": [-0.98, -0.49, -0.96, 0.63, -1.26, -1.18, -1.63, -1.13, -1.28, 0.52, 0.11, -0.62, -1.61, -0.45, -0.11, -0.19, -1.8, -1.11, 0.16, 0.13, -1.29, 0.15, -0.2, -1.05, -0.81, -0.16, 1.09, -1.64, -0.91, -1.1, 1.46, -0.8, -0.36, -0.61, 0.2, -1.29, -0.91, -0.71, -0.09, -0.09, -1.61, -1.1, 0.08, -0.82, -1.2, -0.45, -0.75, 0.2, -0.3, 0.19, -1.58, -1.81, -0.86, -0.88, -2.47, -0.54, -0.26, -1.12, -0.27, -0.55, -1.51, -0.66, -0.14, -1.76, -0.36, -1.55, 0.19, -0.6, -1.11, -0.4, -1.0, -0.94, -0.88, -1.76, -0.67, -0.73, -1.19, 0.58, 0.19, 1.75, -1.08, -1.64, -0.48, 0.21, -2.33, -0.37, -1.13, 0.15, -2.83, -0.42, -1.76, -0.74, -1.32, -0.24, -0.82, -0.41, 0.39, -0.5, -1.21, 0.04, -0.76, -1.7, -1.51, -0.25, -0.7, -0.99, 1.14, -0.76, -0.77, -0.27, -1.76, 0.07, 0.04, -0.94, -1.78, -1.49, -1.38, -0.51, -0.06, -0.26, -0.57, -2.65, -1.6, 0.18, -0.94], "report": "Means over 125 cells, each ± its standard error. Learned potentials melted, quenched and relaxed them, and r²SCAN relaxed their middles further.\nLeft out: 3 because the gap was under 0.2 eV.\nThreshold shift from the blank: −0.70 ± 0.07 V. Single cells scatter by 0.79 V, with quartiles of −1.19, −0.74 and −0.20 V.\nThat is a dipole of −0.17 ± 0.02 D for each added cation, counted positive where the hafnia's side is positive.\nFrom the stack with no layer, the shift would be −0.28 ± 0.08 V. At this dose that zero came nearer the measurements, on the three elements that were compared.\nFormal ionic charges on the same atoms, with no electronic screening, would give −3.17 ± 0.40 V from the blank.\nNo measured shift was compared for Ce.\nMeasured with Gd alone, in other stacks: about −0.35 V from a cap of unknown dose, though +0.11 V without the gate's silicon overlayer (Caraveo-Frescas et al., Applied Physics Letters, 2012).\nCe: effective coordination number 5.0, with Ce–O bonds of 2.23 Å. Of its oxygens, 36% also bind Si and 47% Hf. Its depths have a standard deviation of 2.6 Å.\nGd: effective coordination number 5.6, with Gd–O bonds of 2.30 Å. Of its oxygens, 41% also bind Si and 47% Hf. Its depths have a standard deviation of 2.4 Å.\nAgainst the stack with no layer, Si–O–Si bridges change by −4.3 ± 0.2 a cell, and oxygens on just one Si by +8.6 ± 0.4. Against the blank, whose HfO₂ itself opens about two bridges, they change by −1.9 ± 0.2 and +3.8 ± 0.4.\nThickness added to the stack with no layer: +4.21 ± 0.02 Å. The melt was held 4.33 Å taller, by an assumed 39.8 Å³ for each added cation with its oxygen, so this thickness mostly repeats an input.\nGap of the whole slab: 2.70 ± 0.05 eV, against 5.10 in the blank. It is r²SCAN's mean of 1.23 eV, plus the 1.47 eV that HSE06 adds in 4 of the cells.\nIn r²SCAN the highest filled state lies 91% on O, with 36% in the two unmelted outer layers. In r²SCAN the lowest empty state lies 99% on Ce, with 0% in the two unmelted outer layers. A state's shares are of its weight inside VASP's PAW spheres, and another division would give other shares.\nEnergy to take in a cation from CeO₂ (space group 225, relaxed in r²SCAN in VASP) and Gd₂O₃ (space group 206, relaxed in r²SCAN in VASP): +0.17 ± 0.02 eV. It includes what the fast quench leaves in the glass.\nThe learned potential is poor for open 4f shells, so it melted Y in place of Gd, and only the DFT relaxation tells the two apart. The undoped ones are our DFT code's.\nThe blank's layer has as many cations as this one. What HSE06 adds to the blank is taken from a blank with eight. No cell was tested for whether bonds still join the silica to the hafnia.\nr²SCAN's root mean square force on the melted atoms was 0.33 eV/Å before it relaxed them. The largest force left in a cell has a median of 0.25 eV/Å, and is at most 1.64.", "run_times": ["melt and quench of 2 cells with the learned potential PET-MAD, 64 runs (177 atoms): 2,506 to 5,642 s each on 4 vCPUs (AMD EPYC, Intel Xeon).", "r²SCAN relaxation in VASP, 128 runs (177 atoms): 2,319 to 20,330 s each on 16 vCPUs (AMD EPYC, Intel Xeon).", "HSE06 single point in VASP, 4 runs (177 atoms): 1,984 to 5,320 s each on 16 vCPUs (AMD EPYC)."]}